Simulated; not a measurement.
{"formula": "LiNbO3", "space_group": "R3c", "property": "a dopant's or impurity's charge states, levels and formation energy", "of": {"defect": "interstitial Au"}, "series": ["Guests between the atoms in LiNbO3 (R3c)", "Au between the atoms in different crystals"], "results": {"r²SCAN": {"method": {"name": "r²SCAN supercell at one k-point, searched from several starting structures in PBEsol, corrected for its size, and set against HSE06's band edges, with the energies of the states that are stable or nearly so from a larger supercell of 190 atoms", "program": "VASP 6.6.1 for the supercells and the alignment of the band edges, and our DFT code for the host's permittivities, gap in HSE06 and competing phases, with our own scripts for the search, the relaxations and the size correction", "known_error": "As it's run here, against 10 measured levels of interstitials (all in Si or Ge), this method was 0.08 eV off on average, or 7% of the gap (18% at worst), where guessing mid-gap is 27% off. Any that it didn't find in the gap (2) count as at its edge. That passed our mark. As it's run here, against 33 measured levels of 4d and 5d metals on a site (21 in Si or Ge), this method was 0.18 eV off on average, or 14% of the gap (35% at worst), and mostly too high, where guessing mid-gap is 26% off. Any that it didn't find in the gap (5) count as at its edge. That passed our mark. The tests of the method as it's run here weren't blind: the calculation, and our rules for which values count, were refined after results on those cases had been seen, though nothing was fitted to them. Formation energies were checked only for 8 interstitial 3d metals in Si, and were 0.43 eV (16%) from measured ones on average, and mostly too low.", "formation_energies": "They are VASP's, all lowered by 0.12 eV, which is our DFT code's difference from it on single points at a charge of +1, each with its own elements. That is because VASP's PAW files here are lighter. At a charge of +5 the shifted energy still lies about 0.12 eV above our DFT code's."}, "values": {"host_band_gap_in_HSE06_eV": 5.03, "stable_charges": [5, 3, 1], "further_charges_may_be_stable": true, "transition_levels": [{"charges": "+5/+3", "above_valence_band_eV": 1.92, "below_conduction_band_eV": 3.11}, {"charges": "+3/+1", "above_valence_band_eV": 2.37, "below_conduction_band_eV": 2.67}], "formation_energy_with_fermi_level_at_valence_band_top_eV": {"+5": -7.75, "+4": -5.82, "+3": -3.91, "+2": -1.36, "+1": 0.82}, "formation_energy_with_fermi_level_in_mid_gap_eV": 3.33, "growth_for_these_energies": {"favours_the_defect": "most", "chemical_potentials_from_elements_at_0_K_eV": {"Au": 0.0}, "in_equilibrium_with": ["elemental Au"]}}, "bader_charges": {"method": "Bader's partition of r²SCAN's density in our DFT code, on VASP's structures and spins, in units of e. They are usually much smaller than formal charges.", "by_the_cell's_charge": {"+5": {"guest": 1.72, "nearest_neighbours": [{"element": "O", "count": 6, "mean_charge": -1.08, "in_the_perfect_crystal": -1.26}]}, "+3": {"guest": 1.22, "nearest_neighbours": [{"element": "O", "count": 5, "mean_charge": -1.15, "in_the_perfect_crystal": -1.26}]}, "+1": {"guest": 0.54, "nearest_neighbours": [{"element": "O", "count": 3, "mean_charge": -1.19, "in_the_perfect_crystal": -1.26}]}}}, "second_code": {"method": "Our DFT code repeated the stable states in r²SCAN as single points on VASP's structures and spins, with its own PAW files and its own energies of the elements. It then searched each for a lower electronic state, with the spin free and the atoms held. The structures, the band edges, any change in a larger supercell and any hydrogen-like estimate are taken from the first calculation, so those aren't checked.", "levels_above_valence_band": {"(+5/+3)": {"VASP_eV": 1.92, "dft_eV": 1.94, "difference_as_percent_of_the_gap": 0.5}, "(+3/+1)": {"VASP_eV": 2.37, "dft_eV": 2.4, "difference_as_percent_of_the_gap": 0.8}}, "formation_energy_from_the_elements_in_mid_gap": {"VASP_eV": 3.45, "dft_eV": 3.33, "difference_as_percent": -3.4}, "search_by_charge": {"+5": "It found no state more than 0.05 eV lower.", "+3": "It found no state more than 0.05 eV lower.", "+1": "It found no state more than 0.05 eV lower."}}, "g0w0": {"method": "Our DFT code ran G₀W₀ from r²SCAN, without spin–orbit coupling, on the host's own cell, with a k-mesh of 3×3×3, and on the defect's closed shells, with the supercell's 80 sites and one k-point. A closed shell's quasiparticle gives the level with the atoms held, and our own code corrects that for the cell's size, taking its charge as a point. VASP's energy of the relaxation that follows is added where an electron leaves, and subtracted where one arrives. A level that takes several electrons at once is the mean of its steps. These levels weren't converged in the cell's size or checked against measurements, and a d or f level can depend strongly on the functional from which G₀W₀ starts.", "host's_gap_eV": 5.3, "levels": {"(+5/+3)": {"r²SCAN's_level_as_percent_of_HSE06's_gap": 38, "G₀W₀'s_level_above_its_valence_band_eV": 1.78, "as_percent_of_its_gap": 34, "steps": [{"from_charge": 5, "to_charge": 4, "G₀W₀'s_level_with_the_atoms_held_eV": 3.02, "r²SCAN's_relaxation_energy_eV": 1.15, "change_in_a_larger_supercell_eV": -0.05}, {"from_charge": 3, "to_charge": 4, "G₀W₀'s_level_with_the_atoms_held_eV": 0.72, "r²SCAN's_relaxation_energy_eV": 1.05, "change_in_a_larger_supercell_eV": -0.04}]}, "(+3/+1)": {"r²SCAN's_level_as_percent_of_HSE06's_gap": 47, "G₀W₀'s_level_above_its_valence_band_eV": 2.33, "as_percent_of_its_gap": 44, "steps": [{"from_charge": 3, "to_charge": 2, "G₀W₀'s_level_with_the_atoms_held_eV": 3.71, "r²SCAN's_relaxation_energy_eV": 1.14, "change_in_a_larger_supercell_eV": -0.06}, {"from_charge": 1, "to_charge": 2, "G₀W₀'s_level_with_the_atoms_held_eV": 1.34, "r²SCAN's_relaxation_energy_eV": 0.9, "change_in_a_larger_supercell_eV": -0.09}]}}}}, "HSE06": {"method": {"name": "HSE06 supercell at one k-point, with the atoms relaxed from where r²SCAN left them after a search in PBEsol, and also from where the other hybrid did, and corrected for its size, with r²SCAN's changes of energy in a larger supercell of 190 atoms", "program": "Our DFT code, after the semilocal runs in VASP 6.6.1, with our own scripts for the search, the relaxations and the size correction", "known_error": "As it's run here, against 9 measured levels of interstitials (all in Si or Ge), this method was 0.13 eV off on average, or 12% of the gap (28% at worst), where guessing mid-gap is 26% off. Any that it didn't find in the gap (2) count as at its edge. That missed our pass mark, since it lacked over a fifth of the levels. It gave no value for 1 more. As it's run here, against 33 measured levels of 4d and 5d metals on a site (21 in Si or Ge), this method was 0.12 eV off on average, or 10% of the gap (32% at worst), and mostly too high, where guessing mid-gap is 26% off. Any that it didn't find in the gap (6) count as at its edge. That passed our mark. The tests of the method as it's run here weren't blind: the calculation, and our rules for which values count, were refined after results on those cases had been seen, though nothing was fitted to them."}, "values": {"host_band_gap_eV": 5.13, "stable_charges": null, "transition_levels": [{"charges": "+5/+3", "above_valence_band_eV": 1.78, "below_conduction_band_eV": 3.35}, {"charges": "+3/+1", "above_valence_band_eV": 2.39, "below_conduction_band_eV": 2.74}, {"charges": "+1/0", "above_valence_band_eV": null, "below_conduction_band_eV": null}]}}, "DD-RSH-CAM": {"method": {"name": "DD-RSH-CAM supercell at one k-point, with the atoms relaxed from where r²SCAN left them after a search in PBEsol, and also from where the other hybrid did, and corrected for its size, with r²SCAN's changes of energy in a larger supercell of 190 atoms", "program": "Our DFT code, after the semilocal runs in VASP 6.6.1, with our own scripts for the search, the relaxations and the size correction", "known_error": "As it's run here, against 9 measured levels of interstitials (all in Si or Ge), this method was 0.23 eV off on average, or 20% of the gap (54% at worst), and mostly too high, where guessing mid-gap is 26% off. Any that it didn't find in the gap (2) count as at its edge. That missed our pass mark, since it lacked over a fifth of the levels. It gave no value for 1 more. As it's run here, against 31 measured levels of 4d and 5d metals on a site (21 in Si or Ge), this method was 0.17 eV off on average, or 13% of the gap (32% at worst), and mostly too high, where guessing mid-gap is 25% off. Any that it didn't find in the gap (6) count as at its edge. That passed our mark. It gave no value for 2 more. The tests of the method as it's run here weren't blind: the calculation, and our rules for which values count, were refined after results on those cases had been seen, though nothing was fitted to them."}, "values": {"host_band_gap_eV": 6.19, "stable_charges": null, "transition_levels": [{"charges": "+5/+3", "above_valence_band_eV": 2.34, "below_conduction_band_eV": 3.85}, {"charges": "+3/+1", "above_valence_band_eV": 2.92, "below_conduction_band_eV": 3.27}, {"charges": "+1/0", "above_valence_band_eV": null, "below_conduction_band_eV": null}]}}}, "agreement": "This defect has no settled list of stable charges in HSE06 or DD-RSH-CAM, so the functionals aren't compared on those, or on whether it has donor or acceptor levels. Of the levels that can be compared, (+5/+3) differs most: r²SCAN, HSE06 and DD-RSH-CAM put it 38%, 35% and 38% of the way up their gaps, and differ by 3% of the gap. Levels that aren't settled in HSE06 and DD-RSH-CAM are left out of this comparison, and may differ more. These results aren't independent: the hybrids start from r²SCAN's structures and spins, or from each other's, and try no other charge, and r²SCAN takes HSE06's band edges.", "formation_energy_from_the_elements_in_mid_gap": {"about": "The guest comes from its element at 0 K, and any atom that it replaces returns to its own, so no compound limits their chemical potentials. The Fermi level is in the middle of HSE06's gap, and each method has its own lowest charge there. The elements have r²SCAN's structures and magnetic orders in each method, but for weak moments and moves worth under 0.05 eV, and any change that r²SCAN found in a larger supercell is added in each. Unless it's noted otherwise, the r²SCAN and rev-vdW-DF2 values are VASP's, shifted by our DFT code's difference from it on single points in r²SCAN. The HSE06 value comes from the same code and supercells as its levels, with no dispersion forces. The rev-vdW-DF2 value comes from single points in VASP on r²SCAN's structures and spins, at each charge within 0.5 eV of the lowest in r²SCAN. HSE06's and rev-vdW-DF2's formation energies haven't been checked against measurements.", "r²SCAN": {"program": "VASP, shifted towards our DFT code", "charge": 1, "energy_eV": 3.33}, "HSE06": {"no_value": "It isn't settled in this method."}, "rev-vdW-DF2": {"program": "VASP, shifted towards our DFT code", "charge": 1, "energy_eV": 3.31}, "agreement": {"on_the_sign": "they agree", "spread_eV": 0.02, "spread_as_percent_of_the_mean_size": 1}}, "explaining_quantities": {"about": "These are for the first supercell, and the charges that came out stable, except those whose energy is only an estimate. Each functional relaxes from the last one's structure, and stops once it's predicted to gain under 8 meV more (16 in r²SCAN, after its first step), so distances may be a few hundredths of an Å off its own minimum, or still the last one's. One k-point can split bonds that should be equal, by as much as 6% for a soft centre in a narrow gap, and so a splitting of that size doesn't show a real distortion. A guest's move off its site may be false too. Orbitals are Kohn–Sham ones at the supercell's one k-point, which misses the band edges, and count from that functional's own valence-band top with no correction for the cell's charge, so they aren't transition levels. The nearest atoms needn't all be bonded.", "host_band_edges_on_r²SCAN's_structure_with_the_mean_potentials_aligned": {"r²SCAN": {"valence_band_top_eV": 0.0, "conduction_band_bottom_eV": 3.94}, "HSE06": {"valence_band_top_eV": -0.71, "conduction_band_bottom_eV": 4.32}}, "host_static_permittivity_in_r²SCAN_principal_values": [24.3, 39.6, 39.6], "r²SCAN": {"moments_and_shares": "within VASP's atomic spheres", "by_charge": {"+5": {"nearest_atoms_Å": {"O": [2.0, 2.01, 2.01, 2.02, 2.02, 2.02]}, "largest_move_of_a_host_atom_Å": 3.09, "the_cell's_moment_μB": 0, "highest_filled_orbital": {"eV": -0.03, "percent_on_the_guest": 5}, "lowest_empty_orbital": {"eV": 2.18, "percent_on_the_guest": 40}}, "+3": {"nearest_atoms_Å": {"O": [2.02, 2.03, 2.03, 2.04, 2.44]}, "largest_move_of_a_host_atom_Å": 3.08, "the_cell's_moment_μB": 0, "highest_filled_orbital": {"eV": 1.08, "percent_on_the_guest": 41}, "lowest_empty_orbital": {"eV": 2.68, "percent_on_the_guest": 43}}, "+1": {"nearest_atoms_Å": {"O": [2.06, 2.07, 2.32, 2.79]}, "largest_move_of_a_host_atom_Å": 3.05, "the_cell's_moment_μB": 0, "highest_filled_orbital": {"eV": 1.41, "percent_on_the_guest": 52}, "lowest_empty_orbital": {"eV": 3.76, "percent_on_the_guest": 0}}}}, "HSE06": {"moments_and_shares": "Hirshfeld's and Voronoi's, in our DFT code", "by_charge": {"+5": {"is_settled": false, "nearest_atoms_Å": {"O": [1.97, 1.98, 1.98, 2.01, 2.01, 2.02]}, "largest_move_of_a_host_atom_Å": 3.09, "the_cell's_moment_μB": 0, "highest_filled_orbital": {"eV": -0.04, "percent_on_the_guest": 2}, "lowest_empty_orbital": {"eV": 3.49, "percent_on_the_guest": 35}}, "+3": {"is_settled": false, "nearest_atoms_Å": {"O": [2.01, 2.01, 2.03, 2.03, 2.49]}, "largest_move_of_a_host_atom_Å": 3.08, "the_cell's_moment_μB": 0, "highest_filled_orbital": {"eV": 0.96, "percent_on_the_guest": 32}, "lowest_empty_orbital": {"eV": 3.98, "percent_on_the_guest": 37}}, "+1": {"is_settled": false, "nearest_atoms_Å": {"O": [2.1, 2.11, 2.34, 2.79]}, "largest_move_of_a_host_atom_Å": 3.04, "the_cell's_moment_μB": 0, "highest_filled_orbital": {"eV": 1.54, "percent_on_the_guest": 49}, "lowest_empty_orbital": {"eV": 5.05, "percent_on_the_guest": 0}}}}, "DD-RSH-CAM": {"moments_and_shares": "Hirshfeld's and Voronoi's, in our DFT code", "by_charge": {"+5": {"is_settled": false, "nearest_atoms_Å": {"O": [1.95, 1.95, 1.96, 2.0, 2.0, 2.01]}, "largest_move_of_a_host_atom_Å": 3.09, "the_cell's_moment_μB": 0, "highest_filled_orbital": {"eV": -0.02, "percent_on_the_guest": 2}, "lowest_empty_orbital": {"eV": 4.78, "percent_on_the_guest": 33}}, "+3": {"is_settled": false, "nearest_atoms_Å": {"O": [1.99, 2.0, 2.01, 2.03]}, "largest_move_of_a_host_atom_Å": 3.09, "the_cell's_moment_μB": 0, "highest_filled_orbital": {"eV": 0.96, "percent_on_the_guest": 30}, "lowest_empty_orbital": {"eV": 5.16, "percent_on_the_guest": 36}}, "+1": {"is_settled": false, "nearest_atoms_Å": {"O": [2.18, 2.18, 2.23, 2.82]}, "largest_move_of_a_host_atom_Å": 3.04, "the_cell's_moment_μB": 0, "highest_filled_orbital": {"eV": 1.55, "percent_on_the_guest": 52}, "lowest_empty_orbital": {"eV": 6.14, "percent_on_the_guest": 0}}}}}, "structure": {"host": {"relaxed_in": "r²SCAN", "relaxed_by": "our DFT code", "cell": {"a": 5.138, "c": 13.884}, "sites": [["Li", "6a", 0, 0, 0], ["Nb", "6a", 0, 0, 0.2181], ["O", "18b", 0.0448, 0.3435, 0.2812]], "starting_structure": "a measured one from the Crystallography Open Database"}, "defect_in_r²SCAN": {"supercell_vectors_Å": [[-5.138, -8.899, 0.0], [-10.275, 0.0, 0.0], [-5.138, -2.966, -9.256]], "the_16_nearest_atoms_from_the_guest_by_charge_Å": {"+5": [["O", 1.52, 0.1, 1.3], ["O", -0.67, -1.39, 1.28], ["O", -0.84, 1.31, 1.28], ["O", -1.79, 0.01, -0.94], ["O", 0.84, -1.58, -0.93], ["O", 0.9, 1.57, -0.91], ["Nb", 0.0, -0.01, 2.97], ["Li", -0.02, 3.0, 0.44], ["Nb", -2.78, 1.5, 0.41], ["Nb", 2.71, 1.64, 0.41], ["Nb", 0.06, -3.17, 0.46], ["O", -1.63, 2.72, -0.96], ["O", 3.2, 0.07, -0.92], ["O", -1.54, -2.87, -0.94], ["Nb", 2.67, -1.48, -1.87], ["Nb", -2.59, -1.63, -1.88]], "+3": [["O", 0.92, 1.59, -0.84], ["O", -1.83, 0.03, -0.86], ["O", 1.5, 0.11, 1.37], ["O", -0.68, -1.39, 1.33], ["O", 1.0, -2.01, -0.95], ["O", -1.02, 1.54, 1.73], ["Nb", 0.0, 0.02, 3.0], ["Li", -0.02, 2.96, 0.59], ["Nb", -2.62, 1.53, 0.67], ["Nb", 2.69, 1.57, 0.52], ["Nb", 0.05, -3.15, 0.56], ["O", -1.6, 2.71, -0.79], ["O", 3.2, 0.01, -0.79], ["O", -1.55, -2.9, -0.84], ["Nb", -2.56, -1.61, -1.75], ["Nb", 2.64, -1.55, -1.75]], "+1": [["O", 0.56, -1.98, -0.12], ["O", 0.71, 1.95, 0.02], ["O", -2.32, 0.1, 0.0], ["O", 1.41, -0.11, -2.41], ["O", 1.34, 0.2, 2.44], ["Nb", 2.28, -1.4, -0.9], ["O", -1.0, -1.43, 2.38], ["O", 2.98, 0.13, 0.02], ["O", -1.33, -1.33, -2.33], ["O", -1.19, 1.48, 2.35], ["O", -1.04, 1.62, -2.39], ["Nb", 2.26, 1.52, 1.45], ["Li", 2.25, 1.61, -1.59], ["Nb", -0.32, 0.04, -3.2], ["Nb", -0.35, -2.97, 1.48], ["Li", -0.32, 3.02, 1.39]]}}}, "notes": {"on all the methods": ["Charges from +5 to +1 were calculated, in a supercell of 80 atoms whose images lie 10.3 Å apart. There, at one mean-value k-point, away from Γ, VASP relaxed 160 defect structures with PBEsol, and then, with r²SCAN, the best at each charge that the defect held. A relaxation stops, often at its first step in the second functional, once it is predicted to gain under 4 meV more in the first or 8 meV in the second (16 after its first step), and that gain is counted. One that runs out of steps may have up to 50 meV left. The size correction (after Kumagai and Oba) uses a static permittivity of 24 to 40 by axis. Of the structures in PBEsol, 120 began from random places, at charges of +5, +4, +3, +2 and +1, and one of these came to no usable end. An earlier best structure at each such charge was also relaxed further in PBEsol, towards a tolerance of 0.2 meV. Where PBEsol left other forms near the best there, the lowest few were relaxed in r²SCAN too. Last, five in PBEsol began from the best structure of a nearby charge. That stage, with its finds carried to nearby charges, lowered the first supercell's own state by 0.41 eV at +5, 0.65 eV at +4 and 0.29 eV at +3.", "No charge more positive than +5 was calculated, though it may reach one, so a level may be missing, and the formation energy too high.", "Only its likeliest places and some random ones were calculated, so a lower one may have been missed.", "A guest that takes a host atom's site, and leaves that atom between the others, can count as this defect too, but the search often misses such forms. The values aren't compared with those of the two as separate defects, which may cost less.", "Only the nearest neighbours are listed, so longer bonds may be left out.", "Every value leaves out spin–orbit coupling, which in r²SCAN narrows the host's gap by 0.04 eV (1%). It is strong in the 5d shell of Au, so any level or spin that involves that shell is less sure.", "The host was relaxed with its symmetry kept. On a coarser k-mesh that both codes took, VASP's gap with the supercell's PAW files differs from our DFT code's in HSE06 by −0.108 eV (−2.2%), and in DD-RSH-CAM by −0.125 eV (−2.1%). The conduction-band bottom is set by our DFT code's gap, so depths below it from VASP's cells would change by as much against VASP's own.", "DD-RSH-CAM's share of exact exchange comes from the electronic permittivity in r²SCAN, and wasn't made self-consistent. Fitted to the screening in the random-phase approximation on r²SCAN's bands, its inverse range is 1.40 Å⁻¹.", "The search can still miss a lower structure. In 91 settled defects of a random sample, twelve further random starting structures at each charge that they held lowered the least energy at some Fermi level by over 0.1 eV in 11, in r²SCAN's first supercell. The median of those falls was 0.4 eV (17% of the gap), and the largest 1.9 eV. Counting unstable charges too, 27 of 424 states fell by over 0.1 eV. This record's search had one more round than was tested there, and how often that still misses a structure wasn't measured.", "At a charge of +5 and +3, the search's last stage replaced its earlier state, for a gain of under 0.5 eV. That earlier state could still be the lower in a larger supercell or a hybrid.", "To scale any error here, 0.1 eV is 2% of this crystal's gap in HSE06. The tests and other runs of ours that the methods' notes cite mostly used earlier builds of the programs."], "on r²SCAN": ["Aligned by the mean electrostatic potential, HSE06's valence-band top lies 0.71 eV below r²SCAN's, and its conduction-band bottom 0.38 eV above r²SCAN's, whose gap is 3.94 eV with the supercell's settings. Unless it is said below, a deep level stays put while those edges move, so its depth changes by that edge's shift.", "With r²SCAN, VASP also relaxed the states that are stable or nearly so in a larger supercell, of 190 atoms whose images lie 13.7 Å apart, and corrected them likewise. That changed their energies by +0.19 eV at +5, +0.14 eV at +4, +0.10 eV at +3, +0.04 eV at +2 and −0.05 eV at +1. The results include those changes, while the structures and the relaxation that follows a capture are the first cell's. Any other charge takes the change of the nearest one that was repeated. Counting from the valence-band top, the first cell alone gave (+5/+3) at 1.96 eV; (+3/+1) at 2.44 eV; (+1/0) not settled.", "The level (+5/+3) takes more than one electron at once, but there the charge +4 lies 0.01 eV higher, so near that a negative U isn't shown. The level (+3/+1) takes more than one electron at once (negative U), and there the charge +2 lies 0.18 eV higher. It isn't known whether the defect can turn negative.", "At a charge of +3, it has 5 O at 2.02 to 2.44 Å, and one Li atom has moved 3.1 Å away from it. At a charge of +1, it has 3 O at 2.06 to 2.32 Å, and one Li atom has moved 3.1 Å away from it. At a charge of +5, it has 6 O at 2.00 to 2.02 Å, and one Li atom has moved 3.1 Å away from it.", "At a charge of +2 the defect can capture a hole from the valence-band top, which frees 2.55 eV. Its luminescence isn't settled, since in one parabola the forces would account for under half of the relaxation within the cell (as where a bond forms or breaks, or more rarely where one k-point sets the two states' unlike orientations apart in energy). The atoms then move, by 12.0 amu^½ Å in mass-weighted distance. Any error in HSE06's gap passes into these energies. This capture is at the level (+3/+2), 2.55 eV above the valence-band top and 2.48 eV below the conduction-band bottom. That isn't among the levels above, since the state at a charge of +2 misses being stable by 0.18 eV where it comes nearest. In that state, with one unpaired electron and 49% of the atoms' spin on one Au, it has 3 O at 2.02 to 2.22 Å, and one Li atom has moved 3.1 Å away from it.", "Where Au has a partly filled d or f shell, its levels are less sure, since r²SCAN misplaces such a shell. At a charge of +5 the correction for the cell's size is 2.3 eV. It takes the charge as a point, and hasn't been tested here at so high a charge, so what rests on that state is less sure than usual.", "These further numbers aren't settled. With a calculated band mass of 1.1 free-electron masses, a hydrogen-like model would bind the electron at a charge of 0 by roughly 0.013 eV.", "No charge more negative than +1 was calculated. The defect may rearrange again to take more carriers, so which of those are stable isn't known.", "These numbers aren't settled, and are only for information. With the Fermi level at the valence-band top, the formation energy came out at 5.84 eV or less at a charge of 0. A bound isn't a run's energy, but that of the next charge with a weakly bound carrier added.", "With the Fermi level less than 1.55 eV above the valence-band top its energy is below zero, so it would form until it had pushed the Fermi level back.", "The size correction reaches 2.3 eV in the first supercell, so the energy at a charge of +5 and +4 is less sure. In such a compound of Nb, HSE06's gap may be too wide as well as too narrow, and the levels' depths err with it. The edges' error also passes into the formation energies of charged states, and of those with a shallow or localised carrier.", "The chemical potentials rest on energies at 0 K in r²SCAN, by our DFT code, of the elements, the host and any competing phases, each relaxed within its symmetry and searched for lower magnetic states in small cells. Those phases were picked from lists of known and predicted crystals by earlier calculations and learned potentials' estimates, so one may have been missed. Unmeasured cells that seem to be only the host with a little of the guest weren't counted.", "At a charge of +5 and +3 it has in effect taken one Li's site in the first supercell, so the atom without a site is the host's.", "At a charge of +1 it has pushed one Li so far that it may have taken that atom's site, and left that atom as the interstitial. The two may then cost less apart."], "on HSE06": ["Our DFT code then relaxed the perfect cell and seven of the defect's structures in HSE06, on the same lattice. The perfect cell's atoms moved by up to 0.06 Å, which gained 0.96 eV, and the defect's structures were given the same moves beforehand. The valence-band top and the gap of 5.13 eV are HSE06's by our DFT code for the crystal's own cell, whose atoms were relaxed likewise, but on a k-mesh and with its symmetry kept. That widened the gap by 0.10 eV.", "The study in r²SCAN has these doubts. No charge more negative than +1 was calculated. The defect may rearrange again to take more carriers, so which of those are stable isn't known. The hybrid started only from its structures and what those became in the other hybrid, so a level beside a charge of 0 isn't settled here either.", "At each structure's end our DFT code searched for a lower electronic state, with the net spin free. The atoms were held in that search, so it can miss a state that is lower only once they have moved. For the states that count it found none more than 0.03 eV lower.", "At a charge of +1 the defect was also relaxed from the structure and spin that it has in DD-RSH-CAM, which gave no clearly lower state that it holds tightly.", "With r²SCAN, VASP also relaxed the states that are stable or nearly so in a larger supercell, of 190 atoms whose images lie 13.7 Å apart, and corrected them likewise. That changed their energies by +0.19 eV at +5, +0.14 eV at +4, +0.10 eV at +3, +0.04 eV at +2 and −0.05 eV at +1. HSE06 wasn't run in that cell, and its energies at those charges are given the same changes. Any other charge takes the change of the nearest one that was repeated.", "As the Fermi level rises through the gap, the defect's charge seems to go from +5 to +3, then +1, then 0. (+5/+3) lies 1.78 eV above the valence-band top and 3.35 eV below the conduction-band bottom. It takes more than one electron at once (negative U), and there the charge +4 lies 0.17 eV higher. (+3/+1) lies 2.39 eV above the valence-band top and 2.74 eV below the conduction-band bottom. It takes more than one electron at once (negative U), and there the charge +2 lies 0.21 eV higher. (+1/0) isn't settled: at a charge of 0, its electron might trap itself in so polar a crystal, and no distortion that would trap it was calculated. It isn't known whether the defect can turn negative.", "Counting from the valence-band top, the study from r²SCAN's energies, in HSE06's gap of 5.03 eV on r²SCAN's structure, has (+5/+3) at 1.92 eV; (+3/+1) at 2.36 eV; (+1/0) not settled. Not all of that study's levels are settled.", "At a charge of +3, it has 4 O at 2.02 Å, and one Li atom has moved 3.1 Å away from it. At a charge of +5, it has 6 O at 1.97 to 2.02 Å, and one Li atom has moved 3.1 Å away from it. At a charge of +1, it has 3 O at 2.10 to 2.34 Å, and one Li atom has moved 3.0 Å away from it.", "The defect's own relaxation in HSE06 gained 0.17 eV at +5, 0.12 eV at +4, 0.10 eV at +3, 0.09 eV at +2 and 0.09 eV at +1.", "The following capture's numbers are only for information, and aren't settled, since one of its two states isn't counted as stable. At a charge of +2 the defect can capture a hole from the valence-band top, which frees 2.60 eV. Its luminescence isn't settled, since in one parabola the forces would account for under half of the relaxation within the cell (as where a bond forms or breaks, or more rarely where one k-point sets the two states' unlike orientations apart in energy), so these numbers are only for information. The atoms then move, by 11.7 amu^½ Å in mass-weighted distance, and give 1.85 eV to phonons, so the emission peaks at 0.75 eV. Of that relaxation, 0.36 eV is the correction for the cell's size, mostly for the ions' polarisation beyond it. The motion and its forces are only those within the cell. By the forces that set off that motion, the phonons' mean energy is 37 meV, and so the Huang–Rhys factor is 49. That makes the band 0.62 eV wide at half its height in the cold, and 0.79 eV at 300 K. The two states' parabolas cross 0.08 eV up, which is the classical barrier to capture without light. Any error in HSE06's gap passes into these energies. This capture is at the level (+3/+2), 2.60 eV above the valence-band top and 2.53 eV below the conduction-band bottom. That isn't among the levels above, since the state at a charge of +2 misses being stable by 0.21 eV where it comes nearest. In that state, with one unpaired electron and 53% of the atoms' spin on one Au, it has 3 O at 2.02 to 2.23 Å, and one Li atom has moved 3.1 Å away from it.", "Where Au has a partly filled d or f shell, its levels are less sure, since its starting structures and spins come from semilocal functionals, and a hybrid too can misplace such a shell. At a charge of +5 the correction for the cell's size is 0.6 eV. It takes the charge as a point, and hasn't been tested here at so high a charge, so what rests on that state is less sure than usual.", "In such a compound of Nb, HSE06's gap may be too wide as well as too narrow, and the levels' depths err with it.", "At a charge of +5 and +3 it has in effect taken one Li's site in the first supercell, so the atom without a site is the host's.", "At a charge of +1 it has pushed one Li so far that it may have taken that atom's site, and left that atom as the interstitial. The two may then cost less apart."], "on DD-RSH-CAM": ["Our DFT code then relaxed the perfect cell and seven of the defect's structures in DD-RSH-CAM, on the same lattice. The perfect cell's atoms moved by up to 0.08 Å, which gained 1.75 eV, and the defect's structures were given the same moves beforehand. The valence-band top and the gap of 6.19 eV are DD-RSH-CAM's by our DFT code for the crystal's own cell, whose atoms were relaxed likewise, but on a k-mesh and with its symmetry kept. That widened the gap by 0.16 eV. DD-RSH-CAM's share of exact exchange falls from 100% at short range to 20% at long range, which is the inverse of the crystal's electronic permittivity, and is half way between at 0.3 Å. Where a band edge is made of d levels whose shell isn't full, DD-RSH-CAM's gap can be far too wide: by 1 to 3 eV in the monoxides from MnO to NiO (Liu et al., 2020, J. Phys.: Condens. Matter 32, 015502). In our tests it is 0.7 eV too wide in TiO₂, whose shell is empty, and in LiCoO₂, whose cobalt has no moment, it is 6.5 eV where HSE06 gives 4.2.", "The study in r²SCAN has these doubts. No charge more negative than +1 was calculated. The defect may rearrange again to take more carriers, so which of those are stable isn't known. The hybrid started only from its structures and what those became in the other hybrid, so a level beside a charge of 0 isn't settled here either.", "At each structure's end our DFT code searched for a lower electronic state, with the net spin free. The atoms were held in that search, so it can miss a state that is lower only once they have moved. For the states that count it found none more than 0.03 eV lower.", "At a charge of +1 the defect was also relaxed from the structure and spin that it has in HSE06, which gave no clearly lower state that it holds tightly.", "With r²SCAN, VASP also relaxed the states that are stable or nearly so in a larger supercell, of 190 atoms whose images lie 13.7 Å apart, and corrected them likewise. That changed their energies by +0.19 eV at +5, +0.14 eV at +4, +0.10 eV at +3, +0.04 eV at +2 and −0.05 eV at +1. DD-RSH-CAM wasn't run in that cell, and its energies at those charges are given the same changes. Any other charge takes the change of the nearest one that was repeated.", "As the Fermi level rises through the gap, the defect's charge seems to go from +5 to +3, then +1, then 0. (+5/+3) lies 2.34 eV above the valence-band top and 3.85 eV below the conduction-band bottom. It takes more than one electron at once (negative U), and there the charge +4 lies 0.11 eV higher. (+3/+1) lies 2.92 eV above the valence-band top and 3.27 eV below the conduction-band bottom. It takes more than one electron at once (negative U), and there the charge +2 lies 0.22 eV higher. (+1/0) isn't settled: at a charge of 0, its electron might trap itself in so polar a crystal, and no distortion that would trap it was calculated. It isn't known whether the defect can turn negative.", "Counting from the valence-band top, the study from r²SCAN's energies, in HSE06's gap of 5.0 eV, has (+5/+3) at 1.92 eV; (+3/+1) at 2.36 eV; (+1/0) not settled. That puts (+5/+3) 3.11 eV and (+3/+1) 2.67 eV below HSE06's conduction-band bottom. Not all of that study's levels are settled.", "At a charge of +3, it has 4 O at 1.99 to 2.03 Å, and one Li atom has moved 3.1 Å away from it. At a charge of +5, it has 6 O at 1.95 to 2.01 Å, and one Li atom has moved 3.1 Å away from it. At a charge of +1, it has 3 O at 2.18 to 2.23 Å, and one Li atom has moved 3.0 Å away from it.", "The defect's own relaxation in DD-RSH-CAM gained 0.33 eV at +5, 0.26 eV at +4, 0.21 eV at +3, 0.18 eV at +2 and 0.22 eV at +1.", "The following capture's numbers are only for information, and aren't settled, since one of its two states isn't counted as stable. At a charge of +2 the defect can capture a hole from the valence-band top, which frees 3.14 eV. Its luminescence isn't settled, since in one parabola the forces would account for under half of the relaxation within the cell (as where a bond forms or breaks, or more rarely where one k-point sets the two states' unlike orientations apart in energy), so these numbers are only for information. The atoms then move, by 11.7 amu^½ Å in mass-weighted distance, and give 2.14 eV to phonons, so the emission peaks at 1.00 eV. Of that relaxation, 0.43 eV is the correction for the cell's size, mostly for the ions' polarisation beyond it. The motion and its forces are only those within the cell. By the forces that set off that motion, the phonons' mean energy is 40 meV, and so the Huang–Rhys factor is 53. That makes the band 0.69 eV wide at half its height in the cold, and 0.86 eV at 300 K. The two states' parabolas cross 0.12 eV up, which is the classical barrier to capture without light. Any error in DD-RSH-CAM's gap passes into these energies. This capture is at the level (+3/+2), 3.14 eV above the valence-band top and 3.05 eV below the conduction-band bottom. That isn't among the levels above, since the state at a charge of +2 misses being stable by 0.22 eV where it comes nearest. In that state, with one unpaired electron and 54% of the atoms' spin on one Au, it has 3 O at 2.03 to 2.23 Å, and one Li atom has moved 3.1 Å away from it.", "Where Au has a partly filled d or f shell, its levels are less sure, since its starting structures and spins come from semilocal functionals, and a hybrid too can misplace such a shell. At a charge of +5 the correction for the cell's size is 0.5 eV. It takes the charge as a point, and hasn't been tested here at so high a charge, so what rests on that state is less sure than usual.", "At a charge of +5, +3 and +1 it has in effect taken one Li's site in the first supercell, so the atom without a site is the host's."]}, "run_times": ["HSE06 single point, with a search for lower states, in our DFT code, 2 runs (80 to 81 atoms): 233 to 359 s each on 8 vCPUs (AMD EPYC, Intel Xeon).", "HSE06 relaxation, with a search for lower states, in our DFT code, 9 runs (80 to 81 atoms): 281 to 1,941 s each on 8 vCPUs (AMD EPYC, Intel Xeon).", "HSE06 band edges of the host in our DFT code (10 atoms): 14 s on 16 vCPUs (AMD EPYC).", "HSE06 relaxation of the host's own cell in our DFT code (10 atoms): 31 s on 8 vCPUs (AMD EPYC).", "HSE06 band edges of the host in our DFT code (10 atoms): 104 s on 8 vCPUs (Intel Xeon).", "DD-RSH-CAM single point, with a search for lower states, in our DFT code, 2 runs (80 to 81 atoms): 239 to 384 s each on 8 vCPUs (AMD EPYC).", "DD-RSH-CAM relaxation, with a search for lower states, in our DFT code, 9 runs (80 to 81 atoms): 386 to 1,517 s each on 8 vCPUs (AMD EPYC).", "DD-RSH-CAM band edges of the host in our DFT code (10 atoms): 30 s on 16 vCPUs (AMD EPYC).", "DD-RSH-CAM relaxation of the host's own cell in our DFT code (10 atoms): 57 s on 8 vCPUs (AMD EPYC).", "DD-RSH-CAM band edges of the host in our DFT code (10 atoms): 84 s on 8 vCPUs (Intel Xeon).", "HSE06 single point of a reference in our DFT code (1 atoms): 15 s on 8 vCPUs (AMD EPYC).", "r²SCAN single point, with a search for lower states, in our DFT code, 4 runs (80 to 81 atoms): 29 to 81 s each on 8 vCPUs (AMD EPYC, Intel Xeon).", "r²SCAN single point of a reference in our DFT code (1 atoms): 7 s on 8 vCPUs (Intel Xeon).", "G₀W₀ of the host in our DFT code (10 atoms): 11 s on 16 vCPUs (AMD EPYC).", "G₀W₀ of a doped supercell in our DFT code, 3 runs (81 atoms): 52 to 58 s each on 16 vCPUs (AMD EPYC)."]}